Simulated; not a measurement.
{"formula": "Tl3MnCl6", "space_group": "P-1", "property": "band gap", "method": {"name": "HSE06, without phonons or spin–orbit coupling, but for the values that name the coupling", "program": "dft", "known_error": "In our tests on 44 magnetic insulators of 3d metals, HSE06 missed the measured gap, mostly an edge of absorption, by 0.7 eV on average, and was usually too wide."}, "notes": ["Whether the gap is direct is judged in the zone of the magnetic cell, which is twice as large as the crystal's primitive cell and folds its bands.", "HSE06 can hold up moments and open a false gap in a compound that is really a metal, as many with one d electron or a mixed valence are.", "That is with the moments along c, and is only an estimate, since a magnet's band edges may be other states in the two methods.", "The remaining notes are on the crystal's structure and ground state.", "r²SCAN+U+rVV10 can choose the wrong magnetic order, or give one to a crystal that really has none."], "caution": "The crystal's structure or ground state is in some doubt; see the notes after the results.", "structure": {"cell": {"a": 6.933, "b": 12.733, "c": 13.084, "alpha": 72.78, "beta": 88.66, "gamma": 88.82}, "sites": [["Tl", "1a", 0, 0, 0], ["Tl", "1e", 0.5, 0.5, 0], ["Tl", "1f", 0.5, 0, 0.5], ["Tl", "1g", 0, 0.5, 0.5], ["Tl", "2i", 0.0074, 0.1552, 0.596], ["Tl", "2i", 0.0362, 0.6708, 0.0787], ["Tl", "2i", 0.4646, 0.3987, 0.33], ["Tl", "2i", 0.4656, 0.9279, 0.8446], ["Mn", "2i", 0.0117, 0.7492, 0.746], ["Mn", "2i", 0.4764, 0.2623, 0.7435], ["Cl", "2i", 0.0847, 0.6404, 0.6079], ["Cl", "2i", 0.0953, 0.1349, 0.1454], ["Cl", "2i", 0.1512, 0.4137, 0.146], ["Cl", "2i", 0.1812, 0.1591, 0.8043], ["Cl", "2i", 0.1948, 0.917, 0.6114], ["Cl", "2i", 0.2065, 0.6286, 0.3334], ["Cl", "2i", 0.2855, 0.1574, 0.3774], ["Cl", "2i", 0.3059, 0.3849, 0.5696], ["Cl", "2i", 0.3178, 0.7008, 0.836], ["Cl", "2i", 0.3469, 0.8556, 0.1047], ["Cl", "2i", 0.3734, 0.3966, 0.8324], ["Cl", "2i", 0.4476, 0.8705, 0.3744]], "relaxed_in": "r²SCAN+U+rVV10 (U = 1.7 eV on Mn)", "starting_structure": "a calculated one from the Alexandria database"}, "values": {"band_gap_eV": 0.9, "gap_type": "indirect", "least_direct_gap_eV": 0.98, "band_gap_with_spin_orbit_eV": 0.91, "sizes_of_the_largest_moments_within_atomic_spheres_μB": {"Mn": 4.4}}, "ground_state": {"method": "r²SCAN+U+rVV10", "program": "dft", "energy_above_hull_meV_per_atom": 49, "band_gap_eV": 0.43, "band_gap_with_spin_orbit_eV": 0.44, "magnetic_order": "antiferromagnetic"}, "notes_on_the_results": {"notes": ["The gap with spin–orbit coupling is HSE06's, plus the 0.01 eV that the coupling adds to the gap in r²SCAN+U+rVV10 on this structure.", "The coupling changes the ground state's gap by at most a third, and on average narrows its direct gaps by under a third of the least one, so the bands are taken not to be inverted by it.", "The remaining notes are on the crystal's structure and ground state.", "The crystal's relaxation began in space group P2_1/c with 20 atoms in the primitive cell, and didn't keep that symmetry.", "Against the structure on which the magnetic orders were first compared, the lowest one's relaxation strains the crystal by up to 2.9% and shifts atoms by up to 0.52 Å.", "The ground state's band edges weren't searched for again with spin–orbit coupling, so its gap with that may be too wide."]}, "run_times": {"this_property": ["HSE06 single point with band energies, 2 runs (80 atoms, 4 k-points, bands at 1 k-point, spin-polarised): 4.5 to 5.3 min each on 32 vCPUs (Intel Xeon).", "PBEsol+U single point, 2 runs (80 atoms, 3 k-points, spin-polarised): 15 to 23 s each on 16 vCPUs.", "PBEsol+U search for the lowest filling of the orbitals (80 atoms, 3 k-points, spin-polarised, light settings): 31 s on 16 vCPUs (AMD EPYC).", "Together these used 5.5 vCPU-hours."]}}